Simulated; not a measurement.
{"formula": "CuBr", "space_group": "F-43m", "property": "the elastic constants, and the bulk, shear and Young's moduli", "method": {"name": "small strains, starting from the crystal as relaxed in r²SCAN+rVV10", "program": "our DFT code", "run_in": "r²SCAN+rVV10", "as_run": ["Our DFT code strained the relaxed crystal, in r²SCAN+rVV10."], "in_general": "The cell is strained slightly along each independent direction, its atoms are relaxed, and the elastic constants are read from the stresses, in the ground state's own method and magnetic order. The moduli are Hill's means for a dense polycrystal at 0 K. They say how a perfect crystal gives at first, and nothing of when it yields or breaks. Our DFT code, VASP or ABINIT gives the forces and stresses, and our own scripts fit the constants to them. Outside our DFT code they also relax the atoms, and they correct VASP's stress for its cutoff."}, "notes": ["Our DFT code strained the relaxed crystal, in r²SCAN+rVV10."], "structure": {"cell": {"a": 5.617}, "sites": [["Cu", "4a", 0, 0, 0], ["Br", "4c", 0.25, 0.25, 0.25]], "relaxed_in": "r²SCAN+rVV10", "starting_structure": "a measured one from the Crystallography Open Database"}, "values": {"bulk_modulus_in_GPa": 53, "shear_modulus_in_GPa": 10, "Young's_modulus_in_GPa": 30}, "notes_on_the_results": {"notes": ["Elastic constants in GPa (atoms relaxed under strains of about 1%): C₁₁ = 61.0, C₁₂ = 49.7, C₄₄ = 15.9.", "A polycrystal, by Hill's mean: bulk modulus 53.4 GPa, shear modulus 10.5 GPa, Young's modulus 29.6 GPa, Poisson's ratio 0.41."]}, "run_times": {"this_calculation": ["Our DFT code, r²SCAN+rVV10 relaxation in a fixed cell for the elastic constants, 2 runs (2 atoms, 11×11×11 k-mesh, 3 steps): 94 to 95 s each on 4 vCPUs (Intel Xeon)."]}}